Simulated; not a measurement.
{"material": "V₃B₂ on 6H-SiC(000-1)", "family": "contacts to silicon carbide", "design": {"semiconductor": "6H-SiC", "face": "(000-1)", "contact": "V3B2"}, "name": "V₃B₂ on 6H-SiC(000-1)", "semiconductor": "6H-SiC", "semiconductor_face": "(000-1)", "contact": "V3B2", "contact_structure": "relaxed from COD 1510850", "contact_space_group": "P4/mbm", "spin": "none, so any magnetic order is left out", "terminating_element": null, "segregated_element": null, "method": "Periodic cells of alternating semiconductor and contact, each with two interfaces and its own orientation of the contact, which takes the strain. The learned potential PET-MAD chose each cell's endings and arrangement. Our DFT code then relaxed all but the semiconductor's middle in r²SCAN (PAW, 480 eV). A barrier joins r²SCAN's Fermi level to the bulk's HSE06 band edges through the electrostatic potential in that middle, with spin–orbit coupling in the valence edge. It is the named face's, and the interface energy is the mean of that face's and the opposite one's. The interface energy is against the bulk semiconductor and the strained contact, whose strain energy is the learned potential's, at the chemical potentials given, which are in the middle of any range that is left free, and against the pure element for any added atoms. That with no reservoir has each cell at the potentials that favour it least, of those that the two crystals allow. A relaxation has settled once its forces are under 0.12 eV/Å and the next step promises under 0.03 eV, or once they are under 0.35 eV/Å and two steps have gained under 0.03 eV.", "check_against_measurements": {"summary": "This method failed its comparison with measurements on such contacts. Against 8 published barriers of cleanly laid or reacted contacts on bare 6H-SiC, it was 0.39 eV off (root mean square), and 0.18 eV too high on average. Seven more, on oxygen-covered 3C-SiC, were 0.71 eV too low. Over all 15, the difference between two contacts was 0.51 eV off, which is worse than the 0.41 eV of predicting none, and had the right sign in only 12 of 23 pairs that differ by 0.2 eV or more. Most compounds, and interface energies, are unchecked. The calculated gaps are 0.11 to 0.14 eV under the measured ones in Hara's thesis (Kyoto University). So these values are this method's, and aren't known to be a real contact's.", "properties": {}}, "notes": ["with one cell, the barrier is that of the arrangement found, and another search could give a different one", "on this polar face the barrier is rough, as the potential's slope in the semiconductor's middle is followed in a straight line to the face", "every interface is clean and at 0 K; the search lets the outer 3 to 4 Å of each crystal mix, which for a reactive metal can take up most or all of the contact, as that may be only 11 Å thick", "the search is short and can miss the lowest arrangement, and the barriers have no image lowering or band bending", "the k-mesh is shifted to leave out the zone's centre, so states at a band's very edge aren't sampled; a negative barrier means that the Fermi level lies in the band, and its size is rough", "VASP supplied the band edges' small steps from the k-mesh to the true extrema, and the spin–orbit shift", "the search could add or remove outer atoms, so the element that meets the contact needn't be the one that usually ends this face"], "electron_barrier_eV": 0.69, "hole_barrier_eV": 2.22, "hse06_band_gap_eV": 2.91, "interface_energy_J_per_m2": 2.69, "interface_energy_with_no_reservoir_J_per_m2": 2.85, "values_are": "means over the cells", "cells_without_a_result": 0, "barrier_standard_error_eV": 0.27, "barrier_standard_error_is": "from the 0.27 eV by which such a contact's cells usually scatter", "chemical_potentials_against_the_elements_eV": {"Si": -0.36, "C": -0.36, "V": -0.66, "B": -0.99}, "cells": [{"contact_face": "(100)", "contact_strains_percent": [2.4, -6.5], "area_angstrom2": 32.8, "formula": "C37B21Si36V32", "electron_barrier_eV": 0.69, "hole_barrier_eV": 2.22, "interface_energy_J_per_m2": 2.69, "rough_electron_barrier_at_the_opposite_face_eV": 0.75, "k_mesh": [6, 6, 1], "largest_force_eV_per_angstrom": 0.084, "relaxation_settled": true, "thickest_mixed_layer_angstrom": 0.1, "contact_atoms": 53, "contact_atoms_over_3.6_angstrom_from_the_semiconductors": 35, "structure_from_the_learned_potential": {"lattice_angstrom": [[6.153, 0.0, 0.0], [3.077, 5.329, 0.0], [-0.001, -0.793, 38.284]], "species": ["B", "B", "V", "V", "V", "V", "B", "B", "V", "V", "B", "B", "V", "V", "Si", "Si", "Si", "Si", "C", "C", "C", "C", "Si", "Si", "Si", "Si", "C", "C", "C", "C", "Si", "Si", "Si", "Si", "C", "C", "C", "C", "Si", "Si", "Si", "Si", "C", "C", "C", "C", "Si", "Si", "Si", "Si", "C", "C", "C", "C", "Si", "Si", "Si", "Si", "C", "C", "C", "C", "Si", "Si", "Si", "Si", "C", "C", "C", "C", "Si", "Si", "Si", "Si", "C", "C", "C", "C", "Si", "Si", "Si", "Si", "C", "C", "C", "C", "B", "C", "V", "V", "V", "V", "B", "B", "V", "V", "B", "B", "V", "V", "V", "V", "B", "B", "V", "V", "B", "B", "V", "V", "V", "V", "B", "B", "V", "V", "B", "B", "V", "V", "V", "V", "B", "B", "V", "V"], "cartesian_positions_angstrom": [[4.619, 1.086, -15.183], [1.542, 1.086, -15.183], [3.08, 2.631, -14.86], [6.157, 2.631, -14.86], [6.156, 5.321, -13.993], [3.079, 5.321, -13.993], [4.618, 3.701, -13.682], [7.695, 3.701, -13.682], [1.541, 1.664, -12.849], [4.618, 1.664, -12.849], [7.694, 4.869, -12.448], [4.617, 4.869, -12.448], [6.156, 3.437, -12.115], [3.079, 3.437, -12.115], [6.151, 1.724, -10.396], [3.074, 1.724, -10.396], [7.692, 4.497, -10.371], [4.615, 4.497, -10.371], [6.153, 3.554, -9.805], [3.077, 3.554, -9.805], [4.613, 0.893, -9.709], [1.537, 0.893, -9.709], [3.076, 3.552, -7.893], [6.154, 3.552, -7.893], [1.539, 0.89, -7.84], [4.616, 0.89, -7.84], [4.616, 2.673, -7.262], [7.692, 2.673, -7.26], [3.077, 5.322, -7.249], [6.154, 5.322, -7.248], [0.001, -0.003, -5.346], [1.54, 2.67, -5.35], [6.155, 5.326, -5.346], [4.616, 2.67, -5.352], [4.616, 0.89, -4.728], [6.154, 3.552, -4.723], [1.539, 0.89, -4.728], [3.078, 3.552, -4.723], [4.615, 0.888, -2.831], [6.153, 3.553, -2.831], [1.538, 0.888, -2.831], [3.077, 3.553, -2.831], [3.077, 1.776, -2.204], [4.615, 4.441, -2.204], [6.153, 1.776, -2.204], [7.692, 4.441, -2.204], [3.077, 1.776, -0.317], [4.615, 4.441, -0.317], [6.153, 1.776, -0.317], [7.692, 4.441, -0.317], [0.0, 0.0, 0.307], [1.538, 2.664, 0.307], [6.153, 5.329, 0.307], [4.615, 2.664, 0.307], [0.0, 0.0, 2.2], [1.538, 2.664, 2.2], [6.153, 5.329, 2.2], [4.615, 2.664, 2.2], [3.077, 1.776, 2.831], [4.615, 4.441, 2.831], [6.153, 1.776, 2.831], [7.692, 4.441, 2.831], [3.077, 1.775, 4.714], [4.615, 4.44, 4.715], [6.153, 1.774, 4.714], [7.692, 4.437, 4.717], [4.615, 0.886, 5.348], [6.15, 3.549, 5.348], [1.538, 0.888, 5.349], [3.079, 3.549, 5.349], [4.614, 0.884, 7.226], [1.538, 0.89, 7.229], [3.078, 3.544, 7.229], [6.15, 3.544, 7.228], [6.154, 5.323, 7.855], [3.076, 5.323, 7.855], [7.691, 2.667, 7.858], [4.614, 2.65, 7.887], [6.142, 5.29, 9.725], [3.09, 5.29, 9.724], [7.692, 2.767, 9.746], [4.615, 2.765, 9.787], [1.54, 0.945, 10.326], [4.617, 0.876, 10.416], [6.158, 3.587, 10.435], [3.072, 3.587, 10.436], [1.538, 0.392, 11.8], [4.617, 0.386, 11.842], [6.118, 1.891, 11.93], [3.11, 1.891, 11.931], [3.041, 4.392, 12.684], [6.191, 4.393, 12.684], [4.615, 2.924, 13.199], [7.692, 2.896, 13.203], [1.54, 0.864, 13.803], [4.616, 0.878, 13.803], [4.616, 4.141, 14.406], [7.693, 4.14, 14.407], [6.153, 2.573, 14.803], [3.08, 2.573, 14.803], [3.075, 5.226, 15.658], [6.158, 5.226, 15.658], [1.539, 1.461, 16.011], [4.616, 1.462, 16.015], [4.616, 3.546, 16.668], [7.693, 3.546, 16.668], [1.54, 0.296, 17.316], [4.616, 0.296, 17.319], [6.155, 1.858, 17.665], [3.078, 1.858, 17.665], [3.078, 4.522, 18.546], [6.154, 4.522, 18.546], [7.693, 2.957, 18.894], [4.616, 2.957, 18.894], [1.54, 0.879, 19.55], [4.617, 0.879, 19.55], [4.617, 4.127, 20.197], [7.693, 4.127, 20.197], [6.155, 2.563, 20.546], [3.078, 2.563, 20.546], [3.079, 5.232, 21.429], [6.156, 5.232, 21.429], [1.54, 1.462, 21.785], [4.617, 1.462, 21.785], [4.617, 3.545, 22.417], [7.694, 3.545, 22.417]]}, "structure_relaxed_in_r2scan": {"lattice_angstrom": [[6.153, 0.0, 0.0], [3.077, 5.329, 0.0], [-0.003, -0.759, 38.285]], "species": ["B", "B", "V", "V", "V", "V", "B", "B", "V", "V", "B", "B", "V", "V", "Si", "Si", "Si", "Si", "C", "C", "C", "C", "Si", "Si", "Si", "Si", "C", "C", "C", "C", "Si", "Si", "Si", "Si", "C", "C", "C", "C", "Si", "Si", "Si", "Si", "C", "C", "C", "C", "Si", "Si", "Si", "Si", "C", "C", "C", "C", "Si", "Si", "Si", "Si", "C", "C", "C", "C", "Si", "Si", "Si", "Si", "C", "C", "C", "C", "Si", "Si", "Si", "Si", "C", "C", "C", "C", "Si", "Si", "Si", "Si", "C", "C", "C", "C", "B", "C", "V", "V", "V", "V", "B", "B", "V", "V", "B", "B", "V", "V", "V", "V", "B", "B", "V", "V", "B", "B", "V", "V", "V", "V", "B", "B", "V", "V", "B", "B", "V", "V", "V", "V", "B", "B", "V", "V"], "cartesian_positions_angstrom": [[4.616, 1.057, -15.195], [1.54, 1.057, -15.194], [3.078, 2.59, -14.876], [6.155, 2.59, -14.876], [6.155, 5.278, -14.025], [3.078, 5.278, -14.025], [4.616, 3.674, -13.684], [7.693, 3.674, -13.683], [1.54, 1.635, -12.867], [4.617, 1.635, -12.867], [7.689, 4.866, -12.457], [4.612, 4.866, -12.457], [6.151, 3.419, -12.124], [3.074, 3.419, -12.124], [6.154, 1.737, -10.411], [3.077, 1.737, -10.411], [7.692, 4.513, -10.384], [4.615, 4.513, -10.384], [6.154, 3.575, -9.807], [3.077, 3.575, -9.807], [4.615, 0.896, -9.699], [1.538, 0.897, -9.699], [3.077, 3.563, -7.895], [6.153, 3.563, -7.894], [1.538, 0.891, -7.839], [4.615, 0.891, -7.839], [4.615, 2.678, -7.259], [7.692, 2.678, -7.26], [3.077, 5.328, -7.233], [6.154, 5.328, -7.233], [0.0, -0.001, -5.345], [1.538, 2.673, -5.356], [6.153, 5.328, -5.345], [4.615, 2.673, -5.355], [4.615, 0.893, -4.721], [6.154, 3.554, -4.718], [1.539, 0.894, -4.721], [3.076, 3.554, -4.718], [4.615, 0.888, -2.831], [6.153, 3.553, -2.831], [1.538, 0.888, -2.831], [3.077, 3.553, -2.831], [3.077, 1.776, -2.204], [4.615, 4.441, -2.204], [6.153, 1.776, -2.204], [7.692, 4.441, -2.204], [3.077, 1.776, -0.317], [4.615, 4.441, -0.317], [6.153, 1.776, -0.317], [7.692, 4.441, -0.317], [0.0, 0.0, 0.307], [1.538, 2.664, 0.307], [6.153, 5.329, 0.307], [4.615, 2.664, 0.307], [0.0, 0.0, 2.2], [1.538, 2.664, 2.2], [6.153, 5.329, 2.2], [4.615, 2.664, 2.2], [3.077, 1.776, 2.831], [4.615, 4.441, 2.831], [6.153, 1.776, 2.831], [7.692, 4.441, 2.831], [3.078, 1.776, 4.718], [4.616, 4.442, 4.717], [6.154, 1.776, 4.718], [7.692, 4.44, 4.719], [4.616, 0.889, 5.348], [6.152, 3.552, 5.345], [1.539, 0.889, 5.348], [3.08, 3.552, 5.345], [4.616, 0.886, 7.236], [1.539, 0.892, 7.237], [3.079, 3.549, 7.23], [6.153, 3.549, 7.23], [6.155, 5.325, 7.856], [3.077, 5.326, 7.857], [7.693, 2.671, 7.852], [4.616, 2.656, 7.873], [6.144, 5.294, 9.742], [3.09, 5.294, 9.744], [7.693, 2.772, 9.744], [4.616, 2.767, 9.774], [1.542, 0.944, 10.321], [4.617, 0.885, 10.406], [6.156, 3.581, 10.434], [3.077, 3.581, 10.435], [1.537, 0.393, 11.806], [4.612, 0.408, 11.862], [6.119, 1.885, 11.961], [3.11, 1.883, 11.959], [3.047, 4.423, 12.724], [6.185, 4.421, 12.723], [4.614, 2.928, 13.186], [7.691, 2.892, 13.192], [1.534, 0.859, 13.831], [4.612, 0.872, 13.835], [4.613, 4.126, 14.405], [7.689, 4.125, 14.402], [6.15, 2.573, 14.796], [3.074, 2.572, 14.794], [3.073, 5.215, 15.664], [6.151, 5.216, 15.663], [1.537, 1.455, 16.028], [4.614, 1.456, 16.03], [4.613, 3.537, 16.678], [7.69, 3.537, 16.676], [1.537, 0.286, 17.32], [4.613, 0.285, 17.321], [6.152, 1.842, 17.666], [3.075, 1.843, 17.665], [3.077, 4.507, 18.548], [6.153, 4.506, 18.548], [7.69, 2.952, 18.9], [4.613, 2.951, 18.9], [1.538, 0.871, 19.55], [4.614, 0.871, 19.549], [4.614, 4.123, 20.191], [7.691, 4.123, 20.191], [6.151, 2.565, 20.542], [3.074, 2.565, 20.542], [3.076, 5.234, 21.422], [6.152, 5.234, 21.422], [1.537, 1.46, 21.781], [4.613, 1.46, 21.78], [4.614, 3.54, 22.411], [7.69, 3.541, 22.411]]}}], "notes_on_the_results": {"notes": ["the search could add or remove atoms at the chemical potentials given, as if from a reservoir, and the interface energy includes what that gained; had the two crystals been their only source, with pure elements left over, the same cells would give 2.85 J/m², or less if those elements reacted in turn"]}, "run_times": ["structure search with the learned potential PET-MAD, 2 runs (121 to 126 atoms): 572 to 743 s each on 16 vCPUs (AMD EPYC, Intel Xeon).", "r²SCAN relaxation in our DFT code (126 atoms): 192 s on 16 vCPUs (AMD EPYC).", "r²SCAN single point in our DFT code (126 atoms): 775 s on 16 vCPUs (AMD EPYC)."]}